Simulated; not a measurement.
{"formula": "ScMgB4", "space_group": "Immm", "property": "electric field gradients and quadrupole couplings", "method": {"name": "r²SCAN", "program": "dft", "known_error": "In our tests on 74 crystals, 83 quadrupole couplings of various elements lay typically 10% from the measured ones, and within 25% four times in five, though small ones can be far off."}, "notes": ["The gradients are for atoms at rest. Vzz is the tensor's principal value of largest size. A coupling is the size of eQVzz/h, for the isotope's tabulated quadrupole moment Q (Stone, IAEA, INDC(NDS)-0833, 2021)."], "caution": "Some of these results are doubtful; see the notes after them.", "values": {"sites": {"Sc": {"Vzz_1e21_V_per_m2": 1.38, "asymmetry": 0.18, "isotope": "45Sc", "quadrupole_coupling_size_MHz": 7.36, "highest_NQR_line_MHz": 1.57}, "Mg": {"Vzz_1e21_V_per_m2": -0.77, "asymmetry": 0.24, "isotope": "25Mg", "quadrupole_coupling_size_MHz": 3.72, "highest_NQR_line_MHz": 1.1}, "B": {"Vzz_1e21_V_per_m2": 1.12, "asymmetry": 0.32, "Vzz_axis": "at 86° to its shortest bond (to B)", "isotope": "11B", "quadrupole_coupling_size_MHz": 1.1, "highest_NQR_line_MHz": 0.559}}}, "structure": {"cell": {"a": 3.114, "b": 5.344, "c": 7.091}, "sites": [["Sc", "2a", 0, 0, 0], ["Mg", "2c", 0.5, 0.5, 0], ["B", "8l", 0, 0.3303, 0.2551]], "relaxed_in": "r²SCAN", "starting_structure": "a calculated one from the Open Quantum Materials Database"}, "ground_state": {"method": "r²SCAN", "program": "dft", "energy_above_hull_meV_per_atom": 5, "magnetic_order": "none"}, "notes_on_the_results": {"notes": ["By Löwdin's projections, B's p orbital along the axis of Vzz holds 0.94 electrons, and the two across it 0.92 each on average. These counts move charge from anions to cations, so they compare only between sites with like neighbours, and to about 0.03 electron. In our tests an imbalance of under 0.2 electron followed the gradient poorly.", "At Sc and Mg, a coarser mesh of k-points may change the gradient by up to a quarter, or by 0.04 × 10²¹ V/m² where it is small."]}, "run_times": {"this_property": ["r²SCAN single point with electric field gradients (6 atoms, 6,912 k-points): 10 s on 16 vCPUs (AMD EPYC).", "r²SCAN single point with electric field gradients (6 atoms, 3,200 k-points): 19 s on 4 vCPUs (AMD EPYC).", "r²SCAN single point (6 atoms, 1,536 k-points): 11 s on 4 vCPUs (AMD EPYC).", "Together these used 4.7 vCPU-minutes."]}}